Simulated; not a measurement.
{"series": "The intrinsic stacking fault on (1 1 1) in fcc Cu(1−x)Pd(x)", "what_changes": "the composition", "about": "These values are gathered from the members' own records, and the series may have further members that aren't given here. A pair of members is compared in the methods that have both. The methods disagree on it if two put it in opposite orders, each by more than any stated margin, and it's otherwise too close to tell if one is within that margin. Signs are counted likewise. A percentage is null where the mean size is within the margin. Agreement between methods doesn't show that they're right.", "quantities": [{"quantity": "the fault's energy, in mJ/m²", "methods_and_checks": ["r²SCAN relaxed a member in the DFT code, with plane waves and PAW, and any other functional is a single point on that structure, scaled to its own volume but for HSE06 and TASK. The changes from the pure host missed their check against six measured alloys, of Cu, Ag, Ni and Ge. All fell, as measured, but five fell too far, and the median error was 91% (19 mJ/m²). In Cu that can take the energy below zero, where the measured ones stay positive. The one semiconductor was GeSi, whose measured change is within its own error. Real alloys needn't be random."], "members": [{"member": "x = 0", "r2SCAN": 48.1, "PBEsol": 46.1, "RPBE": 36.2}, {"member": "x = 0.083", "note": "Its 3 quasirandom cells span 3.5 mJ/m².", "r2SCAN": 62.4, "PBEsol": 60.8, "RPBE": 50.2}, {"member": "x = 0.25", "note": "Its 3 quasirandom cells span 4.4 mJ/m².", "r2SCAN": 57.9, "PBEsol": 61.3, "RPBE": 46.9}, {"member": "x = 0.5", "note": "Its 3 quasirandom cells span 9.9 mJ/m².", "r2SCAN": 75.5, "PBEsol": 85.1, "RPBE": 66.3}, {"member": "x = 0.75", "note": "Its 3 quasirandom cells span 6.7 mJ/m².", "r2SCAN": 121.0, "PBEsol": 132.0, "RPBE": 99.0}], "agreement": {"margin": 3.0, "all methods": {"on_each_member's_sign": {"agree": 5, "disagree": 0}, "on_each_pair's_order": {"agree": 9, "disagree": 0, "too_close_to_tell": 1}}, "PBEsol against r2SCAN": {"on_each_member's_sign": {"agree": 5, "disagree": 0}, "on_each_pair's_order": {"agree": 9, "disagree": 0, "too_close_to_tell": 1}, "mean_difference": 4.08, "mean_absolute_difference_as_percent_of_the_mean_size": 7.6, "mean_absolute_difference_in_changes_between_members_as_percent_of_their_mean_size": 22.8}, "RPBE against r2SCAN": {"on_each_member's_sign": {"agree": 5, "disagree": 0}, "on_each_pair's_order": {"agree": 10, "disagree": 0}, "mean_difference": -13.3, "mean_absolute_difference_as_percent_of_the_mean_size": 18.2, "mean_absolute_difference_in_changes_between_members_as_percent_of_their_mean_size": 16.4}}}]}